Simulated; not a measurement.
{"formula": "Zr3Ni2Si3", "space_group": "Cmcm", "property": "Bader charges", "method": {"name": "r²SCAN, with Bader's analysis of the density", "program": "our DFT code", "known_error": "In our tests on over 100 crystals, our DFT code's and VASP's mean charges of an element differed by 0.01 e in the median, and by about 0.3 e at most, in perchlorates, where our DFT code's match a calculation with all the electrons."}, "notes": ["Sites are numbered by element in the order of the structure's list, and are given only where an element's atoms differ by 0.05 e or more.", "A Bader charge is not an oxidation state: in a salt it's usually smaller, and in an alloy it also counts how the atoms share the space.", "Our own script averages the atoms' charges, and gives any maximum of the density on a bond between two like atoms of a non-metal or metalloid to those atoms.", "Electrons between the atoms, as in an electride, count as an atom's unless the density has a maximum there."], "structure": {"cell": {"a": 3.855, "b": 9.928, "c": 13.009}, "sites": [["Zr", "4c", 0, 0.1339, 0.25], ["Zr", "8f", 0, 0.4254, 0.117], ["Ni", "8f", 0, 0.2815, 0.5866], ["Si", "4c", 0, 0.8367, 0.25], ["Si", "8f", 0, 0.1119, 0.0407]], "relaxed_in": "r²SCAN", "starting_structure": "a calculated one from the Open Quantum Materials Database"}, "values": {"mean_charges_e": {"Zr": 1.44, "Ni": -0.78, "Si": -0.92}, "charges_of_unlike_sites_e": {"Zr1": 1.39, "Zr2": 1.46, "Si1": -1.41, "Si2": -0.67}, "mean_basin_volumes_Å3": {"Zr": 14.5, "Ni": 14.2, "Si": 17.5}}, "ground_state": {"method": "r²SCAN", "program": "our DFT code", "energy_above_hull_meV_per_atom": 0, "magnetic_order": "none"}, "run_times": {"this_property": ["Our DFT code, r²SCAN single point with Bader charges (16 atoms, 450 k-points): 13 s on 16 vCPUs (AMD EPYC)."]}}